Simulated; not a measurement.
{"formula": "Pb2As2O7", "space_group": "C2/m", "property": "effective masses", "method": {"name": "r²SCAN without spin–orbit coupling or phonons, as the bare bands' conductivity masses, averaged over each edge's carriers at 300 K", "program": "The DFT code and BoltzTraP2 26.3.1", "known_error": "Without spin–orbit coupling, masses in compounds of Tl, Pb, Bi, Po or At can be far off, and in our tests on two lead chalcogenides were about four times the measured ones or more."}, "notes": ["A carrier's mass is the harmonic mean over directions.", "The distance to the next band is the least at one k-point, among the states within 0.1 eV of the edge.", "Spin–orbit coupling on its heavy atoms can change the masses markedly.", "Coordinates of k are in the reciprocal axes of the conventional cell.", "The remaining notes are on the crystal's structure and ground state.", "The gap in r²SCAN is typically 20 to 30% too narrow, by our tests.", "With spin–orbit coupling a gap in r²SCAN is usually too narrow, so it needn't be nearer the real one than the gap without."], "structure": {"cell": {"a": 7.386, "b": 10.106, "c": 4.947, "beta": 100.14}, "sites": [["Pb", "4g", 0, 0.3067, 0], ["As", "4i", 0.2237, 0, 0.4277], ["O", "2c", 0, 0, 0.5], ["O", "4i", 0.3654, 0, 0.7342], ["O", "8j", 0.2444, 0.1397, 0.2556]], "relaxed_in": "r²SCAN", "starting_structure": "a calculated one, made by putting other elements into a structure from the Materials Project or the Crystallography Open Database and relaxing it with the learned potential PET-OMat"}, "values": {"electron_mass_mₑ": 0.5, "electron_masses_by_direction_mₑ": {"at 11° from a": 0.34, "along b": 0.64, "at 11° from the normal to the ab plane": 0.71}, "electron_density_of_states_mass_mₑ": 0.95, "effective_density_of_conduction_states_at_300_K_per_cm3": 2.3e+19, "conduction_bottom_at": "near k = (0.22, 1, −0.22)", "distance_to_the_next_conduction_band_eV": 1.04, "hole_mass_mₑ": 1.0, "hole_masses_by_direction_mₑ": {"along b": 0.6, "at 11° from the normal to the bc plane": 1.0, "at 11° from c": 2.5}, "hole_density_of_states_mass_mₑ": 1.7, "effective_density_of_valence_states_at_300_K_per_cm3": 5.8e+19, "valence_top_at": "near k = (0.21, 0, 0.29)", "distance_to_the_next_valence_band_eV": 0.89}, "ground_state": {"method": "r²SCAN", "program": "dft", "energy_above_hull_meV_per_atom": 41, "magnetic_order": "none"}, "run_times": {"this_property": ["r²SCAN single point with band energies, 2 runs (11 atoms, 48 k-points): 8 s (bands at 2 k-points) and 20 s (bands at 97 k-points) on 4 vCPUs (Intel Xeon).", "r²SCAN single point with band energies, 4 runs (11 atoms, 48 k-points): from 4 s (bands at 269 k-points) to 8 s (bands at 320 k-points) on 16 vCPUs, summing to 21 s.", "BoltzTraP2, band interpolation and Boltzmann transport (11 atoms, 2 bands, 576 irreducible k-points): 4 s on 4 vCPUs (AMD EPYC).", "Together these used 7.7 vCPU-minutes."]}}